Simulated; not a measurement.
{"formula": "MnSb4SeS6", "space_group": "C2/m", "property": "band gap and magnetic moments under pressure", "method": {"name": "r²SCAN+rVV10, from cells of slightly less and more volume with the shape and atoms relaxed, at 0 K", "program": "dft", "known_error": "In our tests of r²SCAN on nine mostly stiff crystals without moments, the gap's dE/d ln V was on average 1.0 eV from the measured one and its dE/dP 7 meV per GPa, though a soft crystal's error per GPa can be many times that, and those tests say nothing of a magnet's slopes."}, "notes": ["Its molecules, chains or layers are only weakly bound to one another, so the modulus, and any slope per GPa, is rough.", "The slopes leave out spin–orbit coupling, which can change them.", "The remaining notes are on the crystal's structure and ground state.", "A non-collinear magnetic order, of which none was calculated, may be lower.", "Without a U, the gap in r²SCAN+rVV10 of a compound with moments on an open d shell can be several times too narrow.", "With spin–orbit coupling a gap in r²SCAN+rVV10 is usually too narrow, so it needn't be nearer the real one than the gap without.", "r²SCAN+rVV10 can choose the wrong magnetic order, or give one to a crystal that really has none."], "structure": {"cell": {"a": 12.874, "b": 3.909, "c": 11.935, "beta": 105.19}, "sites": [["Mn", "2a", 0, 0, 0], ["Sb", "4i", 0.1269, 0, 0.4301], ["Sb", "4i", 0.3271, 0, 0.1532], ["Se", "2d", 0, 0.5, 0.5], ["S", "4i", 0.0327, 0, 0.8068], ["S", "4i", 0.2529, 0, 0.6331], ["S", "4i", 0.3502, 0, 0.9528]], "relaxed_in": "r²SCAN+rVV10", "starting_structure": "a calculated one, made by putting other elements into a structure from the Materials Project or the Crystallography Open Database and relaxing it with the learned potential PET-OMat"}, "values": {"gap_slope_with_pressure_meV_per_GPa": -51.9, "gap_slope_with_log_volume_eV": 1.48, "least_direct_gap_slope_with_log_volume_eV": 1.48, "log_moment_slope_with_log_volume": 0.04, "hydrostatic_bulk_modulus_GPa": 28.6}, "ground_state": {"method": "r²SCAN+rVV10", "program": "dft", "energy_above_hull_meV_per_atom": 27, "band_gap_eV": 0.75, "band_gap_with_spin_orbit_eV": 0.62, "magnetic_order": "antiferromagnetic"}, "notes_on_the_results": {"notes": ["With 2% less and more volume (steps of 0.02 in ln V), and the shape and atoms relaxed, in the same magnetic order, the pressure changes by +0.62 and −0.52 GPa, which is a bulk modulus of 28.6 GPa. Each 1% of volume changes a by 0.24%, b by 0.12% and c by 0.59%, and the angles too.", "The r²SCAN+rVV10 gap changes by −33 meV when squeezed and by +27 meV when stretched, so dE/d ln V is 1.48 eV and dE/dP is −51.9 meV per GPa.", "The gap stays direct, so the least direct gap has nearly the same slope.", "The integral of the spin density's size, which is 0.41 μB per atom, changes by −0.09% when squeezed and by +0.08% when stretched, so d ln m/d ln V is 0.04."]}, "run_times": {"this_property": ["r²SCAN+rVV10 relaxation in a fixed cell, 9 runs (24 atoms, 90 k-points, spin-polarised): from 38 s (3 steps) to 84 s (6 steps) on 16 vCPUs (AMD EPYC), summing to 8.4 min.", "r²SCAN+rVV10 single point with band energies, 3 runs (24 atoms, 90 k-points, spin-polarised): from 29 s to 32 s (both of those: bands at 28 k-points) on 16 vCPUs (AMD EPYC), summing to 93 s.", "Together these used 2.7 vCPU-hours."]}}